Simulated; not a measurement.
{"formula": "Mg3Ni7As4", "space_group": "C2/m", "property": "optical response and colour of a metal", "method": {"name": "r²SCAN", "program": "dft", "known_error": "In our tests on 21 metals, its reflectance near 633 nm missed the measured one by 4 percentage points in the median, but by 19 to 28 in copper, TiN and AuAl₂, and in an earlier test by 38 in VN."}, "notes": ["The spectrum is that of independent particles, without local fields or spin–orbit coupling. The free electrons' damping isn't calculated, but taken as 0.1 eV. The transitions between bands are smeared by 0.1 eV, and their lifetimes, which would smooth peaks and dips, are left out.", "A reflectance is a flat surface's at normal incidence, and the colour is that of its mirror reflection in daylight. They and ε are means over polarisations. The film is free-standing and has that mean ε, and the sunlight is AM1.5G. The sphere is far smaller than the wavelength, and a value for a range is a mean over photon energy.", "The lowest plasmon is taken as the first energy at which ε₁ rises through zero with an ε₂ under 2, or under 5 if that zero is sharp. The strongest peak of energy loss can lie far higher. Over 8 eV ε₁ often grazes zero, so the plasmon can be many eV wide, and another zero could have counted. Its energy hasn't been tested against measurement."], "values": {"unscreened_plasma_energy_of_free_electrons_eV": 3.02, "least_unscreened_plasma_energy_over_polarisations_eV": 2.4, "polarisation_of_plasmon_and_onset": "in the direction in which the crystal conducts best", "lowest_plasmon_eV": 18.04, "interband_onset_eV": null, "reflectance_percent": {"450 nm": 46, "550 nm": 48, "633 nm": 50, "650 nm": 50}, "permittivity_at_633_nm": {"ε1": 0.38, "ε2": 16}, "interband_ε2": {"0.5 eV": 88, "0.75 eV": 49, "1 eV": 27, "1.25 eV": 22, "1.5 eV": 17, "2 eV": 16, "3 eV": 12, "5 eV": 7.1}, "colour_CIELAB": {"L*": 75, "a*": 1, "b*": 2, "C*": 3}, "sunlight_absorbed_by_an_opaque_piece_percent": 44, "daylight_through_a_10_nm_film_percent": 30, "width_of_hyperbolic_range_eV": 0.0, "absorption_of_a_small_sphere_in_water_um2_per_um3": {"400 to 700 nm": 18, "700 to 1350 nm": 6.9}, "mean_interband_ε2_from_800_to_2500_nm": 36}, "structure": {"cell": {"a": 14.17, "b": 3.76, "c": 8.722, "beta": 124.22}, "sites": [["Mg", "2a", 0, 0, 0], ["Mg", "4i", 0.3367, 0, 0.3514], ["Ni", "2c", 0, 0, 0.5], ["Ni", "4i", 0.1683, 0, 0.4239], ["Ni", "4i", 0.3091, 0, 0.9818], ["Ni", "4i", 0.487, 0, 0.7129], ["As", "4i", 0.1085, 0, 0.8201], ["As", "4i", 0.3317, 0, 0.7371]], "relaxed_in": "r²SCAN", "starting_structure": "a calculated one from the Alexandria database"}, "ground_state": {"method": "r²SCAN", "program": "dft", "energy_above_hull_meV_per_atom": 19, "magnetic_order": "none"}, "notes_on_the_results": {"notes": ["The free electrons' plasma energy is 3.02 eV (3.5 along b, 3.1 at 14° from a and 2.4 at 48° from c). The plasmon is given for light polarised in the direction in which the crystal conducts best. That polarisation's ε₁ first rises through zero at 1.64 eV, but with an ε₂ of 17 that is too damped to count as a plasmon. The lowest zero that is sharp, or has little loss, is the plasmon at 18.04 eV.", "For light polarised in the direction in which the crystal conducts best, the ε₂ of the transitions between bands is already over 1 at 0.3 eV, the lowest energy that is looked at, so no onset is given. A clear window, in which it stays under 1 just above the plasmon, is looked for only where the plasmon lies under 5 eV.", "At 633 nm, by axis, ε is −1.7 + 12i at 6° from c, 0.17 + 17i along b and 2.7 + 19i nearly perpendicular to the bc plane. Depending on the polarisation, the reflectance runs from 48 to 51%, a contrast of 3 points.", "The absorption of a small sphere of it in water has no strong, clear peak between 0.5 and 5 eV, but rises to 51 μm² per μm³ by 5 eV. The sphere's plasmon needs ε₁ near −3.5 and a small ε₂.", "From 1.49 eV to 2.39 eV, ε₁ is negative for one polarisation and positive for another, and that is the widest of several such stretches. But to count as hyperbolic it has to be larger in size than ε₂ in both, and no such range is 0.05 eV wide. Within that stretch it comes nearest at 1.72 eV, where ε is −4.5 + 14i at 6° from c and 3.3 + 18i nearly perpendicular to the bc plane."]}, "run_times": {"this_property": ["r²SCAN single point with independent-particle optics (14 atoms, 324 k-points, 162-point k-mesh for the optics, 205 bands, k·p interpolation between the k-points): 84 s on 16 vCPUs (AMD EPYC)."]}}